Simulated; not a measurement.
{"formula": "Ba2NF", "space_group": "R-3m", "property": "vacancy", "of": {"defect": "N vacancy", "charge": 0}, "method": {"name": "r²SCAN supercell, relaxed in a fixed cell", "program": "dft", "known_error": "In 25 pure metals the vacancy's energy was 0.3 eV from the measured one on average and up to 1.1 eV off, and five vacancies other than O's in compounds with a gap were 0.2 to 1.1 eV too low; no alloy or metallic compound was checked, and of magnetic compounds only two oxides, whose O vacancies were 0.3 and 0.9 eV too high."}, "notes": ["It is in a supercell of 64 atoms that repeats every 11.4 Å.", "In the compound the chemical potential of N is at most its element's, and wherever it is lower, the vacancy costs less by as much.", "This functional tends to spread electrons that may really be localised, with a distortion and a deep level, and no starting structure was made to localise a single one.", "Only the neutral defect was calculated, though in a crystal with a gap a charged one may cost less.", "The remaining notes are on the crystal's structure and ground state.", "The gap in r²SCAN is typically 20 to 30% too narrow, by our tests."], "caution": "Some of these results are doubtful; see the notes after them.", "values": {"formation_energy_with_its_atom_put_in_its_element_eV": 2.15, "the_same_with_no_atom_moved_eV": 2.7, "element_as": "N₂ molecules", "change_of_net_moment_muB": null}, "structure": {"cell": {"a": 3.995, "c": 19.917}, "sites": [["Ba", "6c", 0, 0, 0.2578], ["N", "3a", 0, 0, 0], ["F", "3b", 0, 0, 0.5]], "relaxed_in": "r²SCAN", "starting_structure": "a calculated one from the Materials Project"}, "ground_state": {"method": "r²SCAN", "program": "dft", "energy_above_hull_meV_per_atom": 0, "magnetic_order": "none"}, "notes_on_the_results": {"notes": ["Relaxing moves the nearest atoms: 6 Ba by 0.15 Å outwards.", "It has no moment in this cell, where both spins share an odd number of electrons equally, though a lone vacancy would have at least one unpaired. The crystal's gap in r²SCAN is 1.20 eV, and the vacancy leaves 3.0 electrons in the conduction band or near it. Electrons or holes crowd the band of so small a cell, and an estimate of that, 0.15 eV, has been taken off the energy. Even so, the vacancy's energy can lie 0.5 eV from a lone one's.", "A learned potential (PET-OMat) gave DFT its first guess, and found no other low minimum by pushing the atoms around this vacancy.", "The remaining notes are on the crystal's structure and ground state.", "Learned potentials relaxed some other structures of this formula and put them higher, and DFT didn't calculate them, so one may still be lower."]}, "run_times": {"this_property": ["The learned potential PET-OMat, relaxations of a supercell with a vacancy (63 atoms, 1 defect position): 36 s on 16 vCPUs (AMD EPYC).", "r²SCAN relaxation in a fixed cell, 2 runs (4 k-points, 5 steps): 12 s (64 atoms) and 14 s (63 atoms) on 16 vCPUs (AMD EPYC).", "r²SCAN single point, 3 runs (63 atoms): from 14 s (4 k-points, spin-polarised) to 19 s (3×3×3 k-mesh) on 16 vCPUs (AMD EPYC), summing to 52 s.", "r²SCAN single point, 2 runs: 8 s (4 atoms, 432 k-points) and 25 s (63 atoms, 4 k-points) on 4 vCPUs (AMD EPYC).", "r²SCAN single point (4 atoms, 64 k-points): 3 s on 4 vCPUs (Intel Xeon 6975P-C).", "Together these used 33 vCPU-minutes.", "Its runs, timed or not, include those on the perfect crystal, but not any shared ones behind its element's energy."]}}